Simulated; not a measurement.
{"series": "Responses to fields and strains: AlN with n Ca on cation sites and n Ti on cation sites, in a cell of 48 formula units, as a film at -2% strain", "what_changes": "the number n", "about": "These values are gathered from the members' own records, and the series may have further members that aren't given here. A pair of members is compared in the methods that have both. The methods disagree on it if two put it in opposite orders, each by more than any stated margin, and it's otherwise too close to tell if one is within that margin. Signs are counted likewise. A percentage is null where the mean size is within the margin. Agreement between methods doesn't show that they're right.", "quantities": [{"quantity": "the wurtzite phase's static permittivity along c", "methods_and_checks": ["DFT, for one domain at 0 K, from structures that the learned potential PET-MAD proposed. Each functional has its own relaxations. Against measurements, the static permittivity of stress-free cells in r²SCAN+rVV10 had errors of −35 to +15% (9 values) in AlN and its alloys."], "members": [{"member": "n = 0 (Al48N48)", "r²SCAN+rVV10": 8.81, "r²SCAN": 8.84, "PBEsol": 9.41, "LDA": 9.16}, {"member": "n = 4 (Al40Ca4Ti4N48)", "r²SCAN+rVV10": 10.92, "r²SCAN": 10.98, "PBEsol": 11.72, "LDA": 11.43}, {"member": "n = 8 (Al32Ca8Ti8N48)", "r²SCAN+rVV10": 12.16, "r²SCAN": 12.35, "PBEsol": 12.97, "LDA": 12.62}], "agreement": {"margin": 0.05, "all methods": {"on_each_member's_sign": {"agree": 3, "disagree": 0}, "on_each_pair's_order": {"agree": 3, "disagree": 0}}, "r²SCAN against r²SCAN+rVV10": {"on_each_member's_sign": {"agree": 3, "disagree": 0}, "on_each_pair's_order": {"agree": 3, "disagree": 0}, "mean_difference": 0.0933, "mean_absolute_difference_as_percent_of_the_mean_size": 0.9, "mean_absolute_difference_in_changes_between_members_as_percent_of_their_mean_size": 4.8}, "PBEsol against r²SCAN+rVV10": {"on_each_member's_sign": {"agree": 3, "disagree": 0}, "on_each_pair's_order": {"agree": 3, "disagree": 0}, "mean_difference": 0.737, "mean_absolute_difference_as_percent_of_the_mean_size": 6.9, "mean_absolute_difference_in_changes_between_members_as_percent_of_their_mean_size": 6.3}, "LDA against r²SCAN+rVV10": {"on_each_member's_sign": {"agree": 3, "disagree": 0}, "on_each_pair's_order": {"agree": 3, "disagree": 0}, "mean_difference": 0.44, "mean_absolute_difference_as_percent_of_the_mean_size": 4.1, "mean_absolute_difference_in_changes_between_members_as_percent_of_their_mean_size": 4.8}}}, {"quantity": "the wurtzite phase's e33, in C/m²", "methods_and_checks": ["DFT, for one domain at 0 K, from structures that the learned potential PET-MAD proposed. Each functional has its own relaxations. Against measurements, the constants e of stress-free cells in r²SCAN+rVV10 had errors of −13 to +24% (14 values) in AlN and its alloys."], "members": [{"member": "n = 0 (Al48N48)", "r²SCAN+rVV10": 1.18, "r²SCAN": 1.13, "PBEsol": 1.24, "LDA": 1.3}, {"member": "n = 4 (Al40Ca4Ti4N48)", "r²SCAN+rVV10": 1.24, "r²SCAN": 1.2, "PBEsol": 1.33, "LDA": 1.4}, {"member": "n = 8 (Al32Ca8Ti8N48)", "r²SCAN+rVV10": 1.13, "r²SCAN": 1.04, "PBEsol": 1.21, "LDA": 1.33}], "agreement": {"margin": 0.015, "all methods": {"on_each_member's_sign": {"agree": 3, "disagree": 0}, "on_each_pair's_order": {"agree": 2, "disagree": 1}}, "r²SCAN against r²SCAN+rVV10": {"on_each_member's_sign": {"agree": 3, "disagree": 0}, "on_each_pair's_order": {"agree": 3, "disagree": 0}, "mean_difference": -0.06, "mean_absolute_difference_as_percent_of_the_mean_size": 5.1, "mean_absolute_difference_in_changes_between_members_as_percent_of_their_mean_size": 45.5}, "PBEsol against r²SCAN+rVV10": {"on_each_member's_sign": {"agree": 3, "disagree": 0}, "on_each_pair's_order": {"agree": 3, "disagree": 0}, "mean_difference": 0.0767, "mean_absolute_difference_as_percent_of_the_mean_size": 6.5, "mean_absolute_difference_in_changes_between_members_as_percent_of_their_mean_size": 27.3}, "LDA against r²SCAN+rVV10": {"on_each_member's_sign": {"agree": 3, "disagree": 0}, "on_each_pair's_order": {"agree": 2, "disagree": 1}, "mean_difference": 0.16, "mean_absolute_difference_as_percent_of_the_mean_size": 13.5, "mean_absolute_difference_in_changes_between_members_as_percent_of_their_mean_size": 72.7}}}, {"quantity": "the wurtzite phase's d33 with its plane clamped, in pm/V", "methods_and_checks": ["DFT, for one domain at 0 K, from structures that the learned potential PET-MAD proposed. Each functional has its own relaxations. Against measurements, the constants d of stress-free cells in r²SCAN+rVV10 had errors of −22 to +28% (9 values) in AlN and its alloys."], "members": [{"member": "n = 0 (Al48N48)", "r²SCAN+rVV10": 2.65, "r²SCAN": 2.56, "PBEsol": 3.0, "LDA": 3.0}, {"member": "n = 4 (Al40Ca4Ti4N48)", "r²SCAN+rVV10": 3.58, "r²SCAN": 3.46, "PBEsol": 4.14, "LDA": 4.16}, {"member": "n = 8 (Al32Ca8Ti8N48)", "r²SCAN+rVV10": 3.99, "r²SCAN": 3.68, "PBEsol": 4.62, "LDA": 4.84}], "agreement": {"margin": 0.05, "all methods": {"on_each_member's_sign": {"agree": 3, "disagree": 0}, "on_each_pair's_order": {"agree": 3, "disagree": 0}}, "r²SCAN against r²SCAN+rVV10": {"on_each_member's_sign": {"agree": 3, "disagree": 0}, "on_each_pair's_order": {"agree": 3, "disagree": 0}, "mean_difference": -0.173, "mean_absolute_difference_as_percent_of_the_mean_size": 5.1, "mean_absolute_difference_in_changes_between_members_as_percent_of_their_mean_size": 16.4}, "PBEsol against r²SCAN+rVV10": {"on_each_member's_sign": {"agree": 3, "disagree": 0}, "on_each_pair's_order": {"agree": 3, "disagree": 0}, "mean_difference": 0.513, "mean_absolute_difference_as_percent_of_the_mean_size": 15.1, "mean_absolute_difference_in_changes_between_members_as_percent_of_their_mean_size": 20.9}, "LDA against r²SCAN+rVV10": {"on_each_member's_sign": {"agree": 3, "disagree": 0}, "on_each_pair's_order": {"agree": 3, "disagree": 0}, "mean_difference": 0.593, "mean_absolute_difference_as_percent_of_the_mean_size": 17.4, "mean_absolute_difference_in_changes_between_members_as_percent_of_their_mean_size": 37.3}}}, {"quantity": "the wurtzite phase's thickness coupling kt², in %", "methods_and_checks": ["DFT, for one domain at 0 K, from structures that the learned potential PET-MAD proposed. Each functional has its own relaxations. Against measurements, the coupling of stress-free cells in r²SCAN+rVV10 had errors of −4 to +94% (7 values) in AlN and its alloys."], "members": [{"member": "n = 0 (Al48N48)", "r²SCAN+rVV10": 3.9, "r²SCAN": 3.6, "PBEsol": 4.3, "LDA": 4.6}, {"member": "n = 4 (Al40Ca4Ti4N48)", "r²SCAN+rVV10": 4.4, "r²SCAN": 4.1, "PBEsol": 5.0, "LDA": 5.4}, {"member": "n = 8 (Al32Ca8Ti8N48)", "r²SCAN+rVV10": 4.0, "r²SCAN": 3.4, "PBEsol": 4.7, "LDA": 5.4}], "agreement": {"margin": 0.15, "all methods": {"on_each_member's_sign": {"agree": 3, "disagree": 0}, "on_each_pair's_order": {"agree": 1, "disagree": 1, "too_close_to_tell": 1}}, "r²SCAN against r²SCAN+rVV10": {"on_each_member's_sign": {"agree": 3, "disagree": 0}, "on_each_pair's_order": {"agree": 2, "disagree": 0, "too_close_to_tell": 1}, "mean_difference": -0.4, "mean_absolute_difference_as_percent_of_the_mean_size": 9.8, "mean_absolute_difference_in_changes_between_members_as_percent_of_their_mean_size": 60.0}, "PBEsol against r²SCAN+rVV10": {"on_each_member's_sign": {"agree": 3, "disagree": 0}, "on_each_pair's_order": {"agree": 2, "disagree": 0, "too_close_to_tell": 1}, "mean_difference": 0.567, "mean_absolute_difference_as_percent_of_the_mean_size": 13.8, "mean_absolute_difference_in_changes_between_members_as_percent_of_their_mean_size": 60.0}, "LDA against r²SCAN+rVV10": {"on_each_member's_sign": {"agree": 3, "disagree": 0}, "on_each_pair's_order": {"agree": 1, "disagree": 0, "too_close_to_tell": 2}, "mean_difference": 1.03, "mean_absolute_difference_as_percent_of_the_mean_size": 25.2, "mean_absolute_difference_in_changes_between_members_as_percent_of_their_mean_size": 140.0}}}, {"quantity": "the wurtzite phase's C33, in GPa", "methods_and_checks": ["DFT, for one domain at 0 K, from structures that the learned potential PET-MAD proposed. Each functional has its own relaxations. Against measurements, the stiffness of stress-free cells in r²SCAN+rVV10 had errors of −16 to +14% (19 values) in AlN and its alloys."], "members": [{"member": "n = 0 (Al48N48)", "r²SCAN+rVV10": 444.0, "r²SCAN": 443.0, "PBEsol": 412.0, "LDA": 432.0}, {"member": "n = 4 (Al40Ca4Ti4N48)", "r²SCAN+rVV10": 347.0, "r²SCAN": 346.0, "PBEsol": 321.0, "LDA": 335.0}, {"member": "n = 8 (Al32Ca8Ti8N48)", "r²SCAN+rVV10": 283.0, "r²SCAN": 281.0, "PBEsol": 263.0, "LDA": 274.0}], "agreement": {"margin": 1.5, "all methods": {"on_each_member's_sign": {"agree": 3, "disagree": 0}, "on_each_pair's_order": {"agree": 3, "disagree": 0}}, "r²SCAN against r²SCAN+rVV10": {"on_each_member's_sign": {"agree": 3, "disagree": 0}, "on_each_pair's_order": {"agree": 3, "disagree": 0}, "mean_difference": -1.33, "mean_absolute_difference_as_percent_of_the_mean_size": 0.4, "mean_absolute_difference_in_changes_between_members_as_percent_of_their_mean_size": 0.6}, "PBEsol against r²SCAN+rVV10": {"on_each_member's_sign": {"agree": 3, "disagree": 0}, "on_each_pair's_order": {"agree": 3, "disagree": 0}, "mean_difference": -26.0, "mean_absolute_difference_as_percent_of_the_mean_size": 7.3, "mean_absolute_difference_in_changes_between_members_as_percent_of_their_mean_size": 7.5}, "LDA against r²SCAN+rVV10": {"on_each_member's_sign": {"agree": 3, "disagree": 0}, "on_each_pair's_order": {"agree": 3, "disagree": 0}, "mean_difference": -11.0, "mean_absolute_difference_as_percent_of_the_mean_size": 3.1, "mean_absolute_difference_in_changes_between_members_as_percent_of_their_mean_size": 1.9}}}]}